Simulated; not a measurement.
{"step": "cyclo[CH(SiI3)CHCHCHCH]* → cyclo[CH(SiI2)CHCHCHCH]* + I*", "face": "tetragonal MoSi₂(110)", "about": "Part of a network of reactions for the thermal atomic layer deposition of MoSi2 on itself. The slab was cut from the crystal at rev-vdW-DF2's lattice (a = 3.215, c = 7.867 Å), and is 6.8 Å thick, with its lowest 50% of atoms held and Mo and Si outermost. In rev-vdW-DF2 its surface energy is 8% above that of the lowest face that was tried, (112), at chemical potentials midway between those of the film's equilibria with its two neighbouring solids. In rev-vdW-DF2's tests of this slab with Cl, CO and an adatom, a finer k-mesh than the energies' moved an energy of adsorption by up to 0.005 eV (0.2%), a wider cell (where the site was the same) by 0.007 eV (0.3%), and more held layers by 0.04 eV (2.1%), where the percentages are of those energies' mean size. The film is taken to be this form of the crystal, though it may grow in another, or be amorphous.", "method": "Plane-wave PAW DFT in our DFT code. rev-vdW-DF2 made the structures and vibrations, from starts that learned potentials proposed, and r²SCAN+rVV10, optB88-vdW and RPBE are single points on those structures. optB88-vdW is close kin to rev-vdW-DF2, so their agreement shows little, and RPBE has no dispersion, so it binds large fragments too weakly. A star marks what is adsorbed. Each fragment is alone in its cell on a clean face, where a film that grows is crowded and rough. Energies are electronic, with no zero-point energy unless they say so. The slab is Mo28Si56, with its lowest 42 atoms held, in a cell of 1.25 nm² by 27.5 Å, with a dipole correction. Its k-mesh is 2×2 shifted for structures and 3×3 for energies, which are extrapolated from a Gaussian smearing of 0.2 eV. Each energy had a search for lower electronic states. rev-vdW-DF2's also tested for a magnet, and the other methods have spin only where it found one. Wavenumbers are with the slab held still, so by the reduced mass the stretch of a bond to one of its atoms is too low, by up to about half where that atom is much the lighter. Reactants and products are each at their lowest found, and apart, from runs that aren't among those timed here. For a metal complex that any cycle doses, a whole silane, H2, O2, O3 and N2O, that is only among the forms in which it lands from the gas. Free molecules and solids were relaxed in rev-vdW-DF2 too, in cells and meshes of their own, and each method has one cutoff for them and the slab. Atoms count as bonded within 1.22 times the sum of their covalent radii plus 0.1 Å, and hollows of different stacking aren't told apart.", "search": "The learned potential PET-MAD began 18 scans and 40 guesses with the bonds half made, and refined the lowest, which it also tried at 24 other places. Another learned potential climbed from 32 copies of the lowest tops. DFT tried 4 of the lowest paths, and a lower one may exist. Moves between sites and conformers are taken to be faster than the step. One calculator jumped between all these structures, which is the likely cause of any warning on its trajectory's energy.", "known_errors": ["Against 15 barriers of small molecules on Ru, Rh, Ir and NiAl, derived from measurements (three are those of functionals that match molecular beams, one of them RPBE), the mean absolute error was 0.41 eV (46% of the mean size) in rev-vdW-DF2, 0.50 (55%) in r²SCAN+rVV10, 0.35 (39%) in optB88-vdW and 0.16 (18%) in RPBE. On average rev-vdW-DF2 put the 7 from the gas 0.56 eV (77%) too low, the 5 splittings on the surface 0.29 eV (31%) too low and the 3 recombinations 0.28 eV (22%) too high. In rev-vdW-DF2, 29 differences between them of over 0.2 eV (0.87 on average) were 58% off, and 86% had the right sign. So rev-vdW-DF2 missed our pass mark (0.2 eV and 25%, with differences under 50% off and 85% right in sign). RPBE met it. Trends between faces are barely tested. No measured case had a halogen, a precursor or a large ligand, or was on Mo or a silicide.", "A random 162 steps were searched again on PET-MAD alone, about three times as hard and from another seed. In rev-vdW-DF2 its top was over 0.1 eV lower (about 14% of a typical barrier) in 24, and that much higher in 11. Only 10 of the lower ones were converged saddles that lead to the products, and those were at most 0.5 eV lower.", "As a test of the program alone, VASP made r²SCAN+rVV10 single points on the same structures for 1099 steps of smaller fragments without spin. Its barriers differed from our DFT code's by a mean 0.004 eV (0.6% of their mean size), and by at most 0.03."], "outcome": "The top is a saddle that was converged on DFT's forces, with a negative curvature along its mode. DFT relaxations from its two sides gave the structures before and after it. Those could stop at 0.05 eV/Å, so either may be a shelf and no true minimum. The Si–I distance is already 3.21 Å in the minimum before this saddle, which is past what counts as a bond. ", "top_above_the_reactants_eV": {"r²SCAN+rVV10": 0.23, "optB88-vdW": 0.27, "RPBE": 0.69}, "top_above_the_free_molecule_eV": {"rev-vdW-DF2": -2.83, "r²SCAN+rVV10": -2.66, "optB88-vdW": -2.76, "RPBE": -0.48, "range": "2.35 eV, 108% of their mean size (0.17 eV without RPBE)", "signs": "agree"}, "reaction_energy_eV": {"rev-vdW-DF2": -1.5, "r²SCAN+rVV10": -1.64, "optB88-vdW": -1.34, "RPBE": -0.94, "range": "0.70 eV, 52% of their mean size (0.30 eV without RPBE)", "signs": "agree"}, "rates": {"about": "By transition-state theory, at kT/h over the highest in free energy of the top and the two sides, with no tunnelling, diffusion or count of equivalent paths. Where two fragments meet, a constant is per site, and is to be multiplied by both coverages. The adsorbate's atoms vibrate harmonically on a rigid slab, with imaginary modes and those under 50 cm⁻¹ raised to that, which understates the entropy of what is loosely bound.", "°C": [200, 300, 400], "forward": {"rev-vdW-DF2_zero_point_change_to_the_top_eV": -0.02, "rev-vdW-DF2_prefactor_over_the_top_at_300_°C_per_s": "4.7e+11", "log10_rate_constant_per_s": {"rev-vdW-DF2": [9.9, 10.2, 10.4], "r²SCAN+rVV10": [9.4, 9.8, 10.0], "optB88-vdW": [9.0, 9.4, 9.8], "RPBE": [4.5, 5.7, 6.6], "range": [5.4, 4.5, 3.8], "range_without_RPBE": [0.9, 0.8, 0.6]}}, "backward": {"rev-vdW-DF2_zero_point_change_to_the_top_eV": 0.0, "rev-vdW-DF2_prefactor_over_the_top_at_300_°C_per_s": "1.7e+13", "log10_rate_constant_per_s": {"rev-vdW-DF2": [-4.8, -1.6, 0.7], "r²SCAN+rVV10": [-6.8, -3.2, -0.7], "optB88-vdW": [-4.0, -0.9, 1.2], "RPBE": [-4.2, -1.1, 1.1], "range": [2.8, 2.3, 1.9], "range_without_RPBE": [2.8, 2.3, 1.9]}}, "from_the_gas": {"about": "Of an ideal gas that is trapped at every collision, and then either leaves or takes this step, on 15 sites a nm².", "collisions_per_site_and_s_at_10_Pa": [3700.0, 3400.0, 3100.0], "log10_chance_per_collision": {"rev-vdW-DF2": [0.0, 0.0, 0.0], "r²SCAN+rVV10": [0.0, 0.0, 0.0], "optB88-vdW": [0.0, 0.0, 0.0], "RPBE": [-2.1, -2.9, -3.4], "range": [2.1, 2.9, 3.4], "range_without_RPBE": [0.0, 0.0, 0.0]}}}, "in_rev-vdW-DF2": {"apart": {"cyclo[CH(SiI3)CHCHCHCH]*": "I to 1 Mo (×3); Si to 1 Si", "I*": "I to 1 Mo", "cyclo[CH(SiI2)CHCHCHCH]*": "I to 1 Mo; Si to 1 Mo and 1 Si; C to 1 Mo (×2); C to 1 Si (×2)"}, "along_the_path": {"before": {"eV_against_the_top_on_the_structures_mesh": -0.01, "parting_Si2–I3_Å": 3.21, "bonded": "Si to 1 Mo and 1 Si; I to 1 Mo and 1 Si; I to 1 Mo; C to 1 Mo (×2)"}, "top": {"eV_against_the_top_on_the_structures_mesh": 0.0, "parting_Si2–I3_Å": 3.38, "bonded": "Si to 1 Mo and 1 Si; I to 1 Mo and 1 Si; I to 1 Mo; C to 1 Mo (×2)"}, "after": {"eV_against_the_top_on_the_structures_mesh": -1.18, "parting_Si2–I3_Å": 5.54, "bonded": "Si to 1 Mo and 1 Si; I to 1 Mo (×2); C to 1 Mo (×2)"}}, "at_the_top": {"bonds_to_the_slab_Å": {"Si2–Mo(s)": [2.61], "Si2–Si(s)": [2.85], "I3–Si(s)": [2.71], "I3–Mo(s)": [3.27], "I4–Mo(s)": [2.84], "C11–Mo(s)": [2.53], "C13–Mo(s)": [2.62]}, "own_bonds_Å": {"I1–Si2": 2.56, "Si2–I4": 2.73, "Si2–C5": 1.96, "C5–C7": 1.5, "C7–C9": 1.36, "C9–C11": 1.46, "C5–C13": 1.51, "C11–C13": 1.41}, "bader_charge_e": -0.79, "bader_charges_e": {"I1": -0.46, "Si2": 1.07, "I3": -0.32, "I4": -0.36, "C5": -0.59, "C7": -0.06, "C9": -0.04, "C11": -0.14, "C13": -0.14}, "work_function_eV": {"clean": 4.45, "with_it": 4.63}, "d_band_centre_of_the_bonded_atoms_when_clean_eV": -0.11, "largest_move_of_a_slab_atom_Å": 0.22, "wavenumbers_cm-1": "31i 28 39 42 54 68 78 94 104 113 120 136 170 197 231 271 324 377 546 637 733 744 774 803 868 901 939 973 994 1014 1049 1090 1144 1243 1341 1368 1510 2877 3090 3099 3109 3133", "structure_Å": "I1 0.00 0.00 4.49; Si2 -1.01 1.08 2.40; I3 2.18 2.21 2.50; I4 -3.29 -0.39 2.67; C5 -1.88 2.68 3.13; H6 -2.19 2.27 4.11; C7 -1.06 3.92 3.34; H8 -0.06 3.92 3.76; C9 -1.77 5.01 2.97; H10 -1.44 6.05 3.05; C11 -3.08 4.61 2.45; H12 -3.96 5.25 2.49; C13 -3.13 3.20 2.46; H14 -4.06 2.64 2.53; Si(s) -2.32 1.62 -0.07; Mo(s) 0.26 1.09 0.11; Si(s) 2.05 3.20 -0.02; Mo(s) -3.94 -0.39 -0.10; Mo(s) -3.13 4.06 -0.02"}}, "run_times": ["a search for a fragment's poses with the learned potential PET-MAD (98 atoms): 1,187 s on 16 vCPUs (AMD EPYC).", "a search for a step's saddles with the learned potential PET-MAD (98 atoms): 2,551 s on 16 vCPUs (Intel Xeon).", "rev-vdW-DF2 search for a saddle and its ends in our DFT code, with the learned potential PET-MAD choosing the steps, 6 runs (98 atoms): 500 to 1,530 s each on 16 vCPUs (AMD EPYC, Intel Xeon).", "rev-vdW-DF2 relaxation of a slab in our DFT code (84 atoms): 23 s on 16 vCPUs (AMD EPYC).", "rev-vdW-DF2 single point on a slab in our DFT code, with a search for lower electronic states, 3 runs (84 to 98 atoms): 55 to 573 s each on 16 vCPUs (AMD EPYC, Intel Xeon).", "r²SCAN+rVV10 single point on a slab in our DFT code, with a search for lower electronic states, 2 runs (84 to 98 atoms): 185 to 189 s each on 16 vCPUs (AMD EPYC, Intel Xeon).", "optB88-vdW single point on a slab in our DFT code, with a search for lower electronic states, 2 runs (84 to 98 atoms): 57 to 119 s each on 16 vCPUs (Intel Xeon).", "RPBE single point on a slab in our DFT code, with a search for lower electronic states, 2 runs (84 to 98 atoms): 76 to 86 s each on 16 vCPUs (AMD EPYC, Intel Xeon).", "searches for saddles and their ends with a learned potential, and not DFT (98 atoms): 15 s on one shared H100.", "rev-vdW-DF2 force constants of an adsorbate by finite differences in our DFT code, 3 runs (98 atoms): 721 to 796 s each on 16 vCPUs (Intel Xeon)."]}